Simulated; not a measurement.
{"material": "amorphous SiO₂/largely crystalline HfO₂ with an oxide layer of 50% Lu and 50% Tl", "family": "dipole layers between amorphous silica and largely crystalline hafnia", "design": {"dopant": "Tl", "codopant": "Lu", "share": 50}, "added_cations_1e14_per_cm2": {"Lu": 3.63, "Tl": 3.63}, "method": "Learned potentials made this structure. NEP89 quenched the two films, and PET-MAD relaxed them, and then, with every mass set to 25 u, melted the middle of the stack at 5000 K, held it at 3200 K for 4.5 ps, cooled it to 1400 K in 9 ps and then to 100 K, and relaxed it. r²SCAN at 500 eV (PAW, Γ point, dipole correction) then relaxed it for up to 12 steps, towards 0.12 eV/Å. Atoms tagged 0 stayed where the potentials put them, and those tagged 2 moved as one body. The undoped stacks' and crystalline oxides' values were calculated beforehand in the DFT code, with the same PAW files. A threshold shift is the vacuum step of a blank, which is the same stack with a layer of HfO₂, less this stack's.", "check_against_measurements": "This method missed its check: for six elements, differences between mean shifts were 0.32 V off, where 0.25 was allowed and predicting no change gives 0.44. That supports a large change's direction, and not its size. The other quantities are unchecked. No measured shift was compared for Lu. No measured shift was compared for Tl.", "limits": "There is no silicon channel, gate metal or fixed charge, and the layer was put at the interface by hand. The potentials have no explicit long-range electrostatics. PET-MAD's energies favour large dipoles more than r²SCAN's do, so it probably exaggerates differences between layers. The slab's free faces can set its gap. The melt's height is fixed by an assumed volume for each oxide, which the added thickness mostly repeats.", "note": "This is one small glass. Its step scatters from glass to glass by 0.6 to 1.2 V, depending on the layer, so only the mean of many is a prediction. A state's shares are as the DFT code divides it among the atoms, and another division would give other shares.", "zero_of_the_shifts": "The blank only adds HfO₂ to HfO₂, which should shift nothing, yet its vacuum step lies 0.26 ± 0.05 V from that of the stack with no layer, for an unknown cause. So the zero of these shifts is unsure by about that much, and those from the blank were mostly more negative than the measured ones.", "threshold_shift_of_all_cells_V": {"mean": -0.734, "standard_error": 0.084, "cells": 125, "mean_from_the_stack_with_no_layer": -0.454}, "r2SCAN": {"vacuum_step_hafnia_less_silica_eV": 0.292, "slab_gap_eV": 3.27, "highest_filled_state_shares": {"O": 0.96, "Si": 0.0, "Hf": 0.04, "Lu": 0.0, "Tl": 0.0}, "lowest_empty_state_shares": {"O": 0.39, "Si": 0.06, "Hf": 0.01, "Lu": 0.0, "Tl": 0.54}, "threshold_shift_V": -1.9, "largest_force_left_eV_per_angstrom": 0.117, "dopants": {"Lu": {"effective_coordination_number": 4.98, "oxygen_bond_angstrom": 2.186, "share_of_its_oxygens_on_Si": 0.41, "share_of_its_oxygens_on_Hf": 0.65}, "Tl": {"effective_coordination_number": 3.67, "oxygen_bond_angstrom": 2.734, "share_of_its_oxygens_on_Si": 0.69, "share_of_its_oxygens_on_Hf": 0.44}}, "Si_O_Si_bridges": 40, "oxygens_on_one_Si": 16, "O_O_bonds": 0}, "structure_from_the_learned_potentials": {"cell_angstrom": [10.5, 10.5, 29.0], "elements": "O O O Si O Si O Si O O O Si Si O Si O Si O O Si O O O Si Si O O O Si Si O Si O Si O Si O Si O Si O O Si O Si O O O O Si O O O O O O O O O O Si O Si O Si O O O O O Si O Hf Hf O Hf O O O O O O Hf O Hf Hf O Hf O Hf O O O O O Hf Hf Hf O O Hf O Hf O O O O Hf Hf O O O Hf O O O Hf O O Hf O O O Hf O O O O O O Hf O Hf O O O Hf O O Hf O O Hf O Lu Tl O Tl O Tl O O Lu O O O Lu O Tl Lu", "tags": "1110100110100011111010010000001110010101011001001011010100111100100011102221121221221211112211121112121211212121221211222122212121112122121212211111111111111111", "positions_angstrom": [[5.56, 5.724, 9.916], [3.132, 0.656, 11.834], [4.466, 0.271, 9.799], [3.048, 6.274, 8.5], [6.381, 5.172, 12.407], [3.704, 4.766, 6.034], [3.866, 1.414, 7.545], [3.388, 9.98, 10.766], [9.703, 5.23, 16.136], [5.513, 8.206, 5.42], [7.69, 3.938, 14.886], [8.765, 9.824, 6.352], [5.03, 0.634, 8.362], [2.208, 0.648, 5.596], [9.462, 6.676, 15.405], [4.23, 8.773, 11.469], [5.636, 7.147, 9.098], [6.123, 0.059, 11.823], [8.314, 1.629, 9.957], [8.962, 6.721, 6.544], [7.842, 6.893, 15.699], [8.94, 5.704, 7.823], [10.147, 10.12, 5.508], [0.4, 5.447, 13.508], [7.987, 1.631, 8.339], [7.657, 6.452, 5.573], [0.04, 3.918, 8.98], [5.44, 9.821, 7.47], [5.764, 9.775, 5.863], [8.961, 4.293, 8.62], [10.112, 7.909, 16.163], [5.889, 8.945, 11.52], [1.077, 1.412, 9.252], [3.611, 1.467, 5.944], [2.461, 5.691, 5.431], [3.394, 2.04, 15.313], [8.666, 0.412, 7.542], [8.796, 3.167, 13.968], [1.766, 6.825, 7.678], [0.873, 10.28, 9.162], [6.324, 6.992, 7.617], [8.28, 4.209, 10.12], [2.37, 4.988, 11.179], [6.371, 1.542, 8.412], [6.106, 6.777, 6.012], [8.056, 2.682, 12.515], [8.414, 3.063, 7.69], [5.112, 5.533, 5.608], [2.097, 9.514, 9.967], [1.471, 6.856, 6.069], [6.319, 8.313, 10.026], [10.045, 9.735, 9.843], [4.819, 0.511, 5.268], [1.136, 5.566, 12.062], [8.879, 8.308, 6.948], [3.807, 5.093, 11.869], [3.632, 4.993, 7.655], [3.628, 3.132, 5.622], [1.453, 5.624, 14.677], [10.246, 2.648, 11.206], [8.644, 2.846, 11.006], [6.69, 8.194, 12.656], [1.202, 9.896, 6.014], [1.726, 8.403, 5.535], [5.34, 4.801, 11.29], [1.096, 9.805, 7.619], [4.09, 7.516, 8.698], [7.354, 10.024, 5.536], [5.318, 3.178, 11.029], [2.11, 3.478, 10.623], [0.78, 2.831, 9.967], [10.402, 6.494, 5.802], [4.336, 9.399, 23.298], [9.593, 9.394, 23.31], [5.483, 0.646, 23.732], [3.117, 0.198, 17.577], [0.326, 2.739, 17.307], [0.557, 2.394, 21.914], [3.467, 9.036, 16.568], [5.809, 5.898, 21.913], [5.479, 4.149, 23.727], [4.476, 7.226, 19.152], [4.332, 5.895, 23.298], [8.339, 2.394, 21.727], [0.082, 1.097, 16.299], [1.674, 0.646, 22.196], [2.694, 2.267, 18.346], [9.834, 5.642, 19.708], [9.747, 1.082, 19.382], [6.074, 5.767, 19.486], [0.56, 9.396, 21.915], [8.334, 5.898, 21.727], [6.503, 8.76, 17.66], [9.67, 3.71, 19.638], [2.046, 1.089, 15.513], [1.669, 7.645, 22.192], [8.117, 2.255, 19.566], [0.952, 2.421, 19.376], [6.793, 7.59, 20.165], [3.043, 0.651, 23.671], [0.476, 9.545, 19.569], [0.236, 7.64, 23.725], [2.749, 6.013, 19.441], [5.479, 7.646, 23.729], [3.06, 3.54, 15.777], [6.91, 0.582, 19.974], [8.297, 0.646, 23.689], [8.524, 8.606, 17.265], [4.334, 2.395, 23.3], [8.258, 5.869, 18.504], [3.082, 5.892, 21.709], [0.745, 5.867, 18.407], [1.67, 4.144, 22.193], [3.088, 9.407, 21.71], [6.975, 4.04, 20.118], [5.814, 9.399, 21.919], [7.818, 4.614, 16.874], [7.644, 2.826, 17.658], [3.04, 4.147, 23.666], [9.591, 2.392, 23.31], [0.554, 5.893, 21.91], [5.952, 5.235, 17.419], [8.294, 7.647, 23.684], [6.924, 4.147, 22.209], [0.236, 4.143, 23.728], [10.035, 4.086, 13.481], [3.087, 2.394, 21.709], [1.07, 10.278, 17.727], [3.04, 7.648, 23.661], [1.61, 0.63, 20.147], [5.904, 9.339, 19.532], [4.362, 4.669, 19.568], [9.588, 5.892, 23.309], [1.527, 7.782, 20.043], [8.293, 4.145, 23.683], [8.343, 9.404, 21.728], [4.849, 1.592, 12.101], [0.24, 0.643, 23.73], [9.361, 8.537, 19.004], [6.929, 0.647, 22.213], [3.127, 5.592, 17.459], [5.813, 2.396, 21.92], [6.924, 7.647, 22.21], [1.659, 4.255, 20.111], [4.219, 3.63, 17.705], [9.091, 10.187, 12.077], [2.362, 5.952, 9.9], [2.748, 8.147, 14.242], [9.46, 1.908, 14.76], [6.833, 0.937, 15.592], [4.231, 10.165, 19.058], [9.741, 6.618, 13.779], [4.63, 7.345, 16.912], [4.811, 6.923, 14.888], [4.268, 1.964, 13.937], [4.416, 1.496, 16.513], [6.526, 6.559, 13.912], [8.951, 10.412, 16.663], [10.106, 7.32, 10.049], [1.332, 4.714, 16.577]]}, "structure_after_r2SCAN": {"cell_angstrom": [10.5, 10.5, 29.0], "elements": "O O O Si O Si O Si O O O Si Si O Si O Si O O Si O O O Si Si O O O Si Si O Si O Si O Si O Si O Si O O Si O Si O O O O Si O O O O O O O O O O Si O Si O Si O O O O O Si O Hf Hf O Hf O O O O O O Hf O Hf Hf O Hf O Hf O O O O O Hf Hf Hf O O Hf O Hf O O O O Hf Hf O O O Hf O O O Hf O O Hf O O O Hf O O O O O O Hf O Hf O O O Hf O O Hf O O Hf O Lu Tl O Tl O Tl O O Lu O O O Lu O Tl Lu", "tags": "1110100110100011111010010000001110010101011001001011010100111100100011102221121221221211112211121112121211212121221211222122212121112122121212211111111111111111", "positions_angstrom": [[5.591, 5.718, 9.88], [3.215, 0.628, 11.868], [4.499, 0.283, 9.812], [3.048, 6.274, 8.5], [6.458, 5.152, 12.341], [3.704, 4.766, 6.034], [3.866, 1.414, 7.545], [3.44, 9.96, 10.787], [9.98, 5.354, 16.062], [5.513, 8.206, 5.42], [7.896, 4.058, 14.824], [8.765, 9.824, 6.352], [5.03, 0.634, 8.362], [2.208, 0.648, 5.596], [9.674, 6.768, 15.286], [4.31, 8.747, 11.451], [5.638, 7.148, 9.09], [6.21, 0.032, 11.797], [8.34, 1.637, 9.951], [8.962, 6.721, 6.544], [8.074, 6.978, 15.615], [8.94, 5.704, 7.823], [10.147, 10.12, 5.508], [0.556, 5.425, 13.477], [7.987, 1.631, 8.339], [7.657, 6.452, 5.573], [0.04, 3.918, 8.98], [5.44, 9.821, 7.47], [5.764, 9.775, 5.863], [8.961, 4.293, 8.62], [10.364, 8.018, 15.978], [5.971, 8.923, 11.487], [1.082, 1.396, 9.21], [3.611, 1.467, 5.944], [2.461, 5.691, 5.431], [3.619, 2.222, 15.231], [8.666, 0.412, 7.542], [8.97, 3.165, 13.979], [1.766, 6.825, 7.678], [0.901, 10.258, 9.177], [6.324, 6.992, 7.617], [8.313, 4.207, 10.133], [2.442, 4.926, 11.13], [6.371, 1.542, 8.412], [6.106, 6.777, 6.012], [8.187, 2.681, 12.542], [8.414, 3.063, 7.69], [5.112, 5.533, 5.608], [2.156, 9.521, 9.964], [1.471, 6.856, 6.069], [6.35, 8.324, 9.969], [10.094, 9.708, 9.89], [4.819, 0.511, 5.268], [1.21, 5.487, 11.999], [8.879, 8.308, 6.948], [3.878, 5.014, 11.816], [3.632, 4.993, 7.655], [3.628, 3.132, 5.622], [1.645, 5.729, 14.585], [10.305, 2.633, 11.181], [8.703, 2.841, 11.005], [6.844, 8.147, 12.556], [1.202, 9.896, 6.014], [1.726, 8.403, 5.535], [5.412, 4.767, 11.237], [1.096, 9.805, 7.619], [4.09, 7.516, 8.698], [7.354, 10.024, 5.536], [5.423, 3.157, 10.923], [2.179, 3.435, 10.525], [0.81, 2.816, 9.926], [10.402, 6.494, 5.802], [4.886, 9.597, 23.195], [10.143, 9.592, 23.207], [6.033, 0.844, 23.629], [3.47, 0.409, 17.526], [0.668, 2.916, 17.256], [1.107, 2.592, 21.81], [3.854, 9.26, 16.477], [6.358, 6.096, 21.81], [6.029, 4.346, 23.624], [4.898, 7.43, 19.077], [4.882, 6.093, 23.194], [8.889, 2.592, 21.624], [0.358, 1.224, 16.351], [2.224, 0.844, 22.092], [3.058, 2.464, 18.23], [10.088, 5.92, 19.605], [10.195, 1.27, 19.304], [6.463, 5.962, 19.404], [1.11, 9.593, 21.812], [8.884, 6.095, 21.623], [6.9, 8.916, 17.606], [10.103, 3.96, 19.555], [2.273, 1.289, 15.452], [2.219, 7.842, 22.088], [8.574, 2.452, 19.481], [1.392, 2.639, 19.33], [7.257, 7.784, 20.062], [3.593, 0.848, 23.567], [0.9, 9.716, 19.537], [0.786, 7.838, 23.622], [3.13, 6.198, 19.359], [6.028, 7.844, 23.625], [3.339, 3.738, 15.679], [7.384, 0.758, 19.883], [8.847, 0.844, 23.585], [8.914, 8.609, 17.315], [4.883, 2.593, 23.196], [8.578, 6.122, 18.325], [3.632, 6.09, 21.605], [1.101, 6.049, 18.398], [2.22, 4.342, 22.089], [3.638, 9.604, 21.607], [7.476, 4.282, 20.013], [6.364, 9.597, 21.815], [8.127, 4.72, 16.794], [8.019, 2.936, 17.583], [3.589, 4.345, 23.563], [10.141, 2.589, 23.206], [1.104, 6.091, 21.806], [6.295, 5.373, 17.313], [8.844, 7.844, 23.58], [7.474, 4.344, 22.106], [0.786, 4.341, 23.624], [10.258, 4.028, 13.517], [3.636, 2.591, 21.606], [1.446, 10.403, 17.66], [3.59, 7.846, 23.557], [2.085, 0.806, 20.029], [6.302, 9.535, 19.499], [4.782, 4.867, 19.446], [10.138, 6.09, 23.206], [2.06, 8.017, 19.943], [8.843, 4.343, 23.58], [8.893, 9.601, 21.624], [4.946, 1.587, 12.026], [0.79, 0.841, 23.627], [9.904, 8.47, 18.989], [7.478, 0.845, 22.109], [3.473, 5.806, 17.368], [6.363, 2.594, 21.816], [7.473, 7.845, 22.107], [2.194, 4.407, 20.014], [4.58, 3.847, 17.57], [9.112, 10.192, 12.216], [2.394, 5.941, 9.896], [2.973, 8.258, 14.267], [9.583, 1.907, 14.806], [7.098, 0.76, 15.691], [4.701, 10.419, 18.919], [9.876, 6.591, 13.657], [5.01, 7.574, 16.859], [5.063, 7.041, 14.838], [4.428, 2.105, 13.815], [4.702, 1.689, 16.376], [6.739, 6.512, 13.871], [9.301, 10.449, 16.799], [10.028, 7.308, 10.184], [1.634, 4.896, 16.54]]}, "run_times": ["melt and quench of 2 cells with the learned potential PET-MAD, 64 runs (160 atoms): 1,968 to 5,215 s each on 4 vCPUs (AMD EPYC, Intel Xeon).", "r²SCAN relaxation, 125 runs (160 atoms): 128 to 1,288 s each on 16 vCPUs (AMD EPYC, Intel Xeon).", "HSE06 single point, 4 runs (160 atoms): 514 to 918 s each on 16 vCPUs (AMD EPYC, Intel Xeon)."]}